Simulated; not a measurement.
{"formula": "Tl2ThI2Br4", "space_group": "C2/m", "property": "refractive index and optical absorption", "method": {"name": "r²SCAN+rVV10 by independent particles, moved to HSE06's gap, without excitons, local fields, phonons or spin–orbit coupling", "program": "dft", "known_error": "In our tests on 54 crystals with direct gaps over 1.2 eV, it missed the refractive index measured below the gap by 3% on average, while Abbe numbers were about a quarter too high, and absorption near the edge was often only half the measured."}, "notes": ["If p, d or f levels of Tl and I form a band edge, spin–orbit coupling mixes them, which can brighten a weak or forbidden transition, though not one that parity forbids.", "The onsets share the error of HSE06's gap. In our tests on ten halides of Tl or Pb, HSE06 without spin–orbit coupling missed the measured gap by 0.3 eV on average, either way.", "In our tests on five halides of Tl or Pb, HSE06's gap with the coupling was 0.4 to 1.0 eV narrower than the measured one.", "Coordinates of k are in the reciprocal axes of the conventional cell.", "The remaining notes are on the crystal's structure and ground state.", "Without spin–orbit coupling, the gap in r²SCAN+rVV10 of a halide of Tl or Pb is typically about 10% too narrow.", "With spin–orbit coupling a gap in r²SCAN+rVV10 is usually too narrow, so it needn't be nearer the real one than the gap without."], "caution": "Some of these results are doubtful; see the notes after them.", "values": {"refractive_index_at_long_wavelengths": 2.07, "electronic_permittivity": 4.29, "refractive_index_at_589_nm": 2.15, "refractive_index_at_589_nm_by_polarisation": {"along b": 2.13, "nearly perpendicular to the bc plane": 2.16, "at 3° from c": 2.17}, "birefringence_at_long_wavelengths": 0.035, "birefringence_at_589_nm": 0.041, "abbe_number": 19, "onset_of_direct_absorption_at_1_per_μm_eV": 4.49, "onset_above_band_gap_eV": 0.31, "onset_of_direct_absorption_at_10_per_μm_eV": 4.62, "direct_absorption_at_589_nm_per_μm": 0, "efficiency_of_an_ideal_solar_cell_0.5_μm_thick_by_direct_absorption_percent": 0.0}, "structure": {"cell": {"a": 14.115, "b": 7.611, "c": 7.758, "beta": 124.8}, "sites": [["Tl", "4i", 0.2422, 0, 0.7925], ["Th", "2a", 0, 0, 0], ["I", "4i", 0.2583, 0, 0.358], ["Br", "8j", 0.0483, 0.2564, 0.796]], "relaxed_in": "r²SCAN+rVV10", "starting_structure": "a calculated one from the Alexandria database"}, "ground_state": {"method": "r²SCAN+rVV10", "program": "dft", "energy_above_hull_meV_per_atom": 46, "magnetic_order": "none"}, "notes_on_the_results": {"notes": ["Every transition is moved up by 0.66 eV, which makes the least direct gap 4.42 eV, as in HSE06. The band gap in HSE06 is 4.18 eV, and without phonons nothing is absorbed between the two.", "The transition across r²SCAN+rVV10's least direct gap, at the zone-boundary point k = (1, 0, −0.5), is forbidden or nearly so: its Kane energy 2|p|²/m is under 0.01 eV. The first transition at that point whose mean Kane energy is 1 eV or more lies 0.24 eV higher.", "The polarisations' onsets lie close together: their spread, from where one reaches 1 per μm to where all do, is 0.07 eV.", "Up to 11 eV, the mean ε₂, smoothed by 0.1 eV, has peaks of 8.1 at 6.2 eV, 5.7 at 7.8 eV and 3.9 at 9.2 eV.", "Spin–orbit coupling, which is left out, narrows the least direct gap by 0.42 eV, and may move the onsets by as much."]}, "run_times": {"this_property": ["HSE06 single point with band energies (9 atoms, 16 k-points, bands at 7 k-points): 28 s on 16 vCPUs (Intel Xeon).", "r²SCAN+rVV10 single point with independent-particle optics (9 atoms, 48 k-points, 120 bands, k·p interpolation between the k-points): 41 s on 4 vCPUs (AMD EPYC).", "r²SCAN+rVV10 single point with independent-particle optics (9 atoms, 48 k-points, 1 k-point for the optics, 39 empty bands): 27 s on 4 vCPUs (AMD EPYC).", "Together these used 12 vCPU-minutes."]}}